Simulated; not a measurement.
{"film": "amorphous In–Ga–Zn oxide (In:Ga:Zn = 1:3:6)", "defect": "one added H", "method": "Plane-wave PAW DFT in VASP 6.6.1, with the potentials In_d, Ga_d_GW, Zn, O and H, at 450 eV, in a periodic amorphous cell of about 72 metal atoms, made self-consistent at the one k-point (¼, ¼, ¼). Each run begins with a rough one in PBEsol, which in a charged cell gives a BRMIX warning, as it starts from neutral atoms. Every run is a single point at a structure that r²SCAN relaxed in our DFT code, in a cell that a learned potential had quenched. A defect's structure is a minimum from a search about one site. It needn't be the lowest there, nor its charge the stable one. The cell has one defect for about 100 O, and a uniform background cancels any charge. Its O are matched to the perfect film's by the least movement, which also names any vacant site, and a distance from the defect is from the nearest of that site and its H. r²SCAN and LAK are meta-GGAs, and HSE06 is a screened hybrid. A quadrupole coupling, as NMR sees it, is C_Q = eQV_zz/h, where V_zz is the largest principal value in size of the electric field gradient at the nucleus, with the atoms at rest and no spin. η is that tensor's asymmetry, from 0 to 1, and near 1 the sign of C_Q means little. Q is 2.85783 for ²H, −25.58 for ¹⁷O, 772 for ¹¹⁵In, 107 for ⁷¹Ga and 122 for ⁶⁷Zn, in mb (Pyykkö, Mol. Phys. 116, 1328, 2018), the last good to 8%. The cores are frozen, so their polarisation is left out. The atoms described are any H, any hydroxyl's O, the nearest metal to any H on metal and, where electrons are trapped, the nearby metal or pair of metals whose spheres gain most s electrons in r²SCAN. Beside an H, those must also match the metals that hold the electrons in our DFT code. If that leaves no O or no metal, the most changed one is added, which is that within 4 Å whose 1s level the defect moves most, up or down. In, Ga and Zn count as bonded to O within 2.65, 2.35 and 2.5 Å, and to H within 2.45, 2.2 and 2.25, and H to O within 1.3.", "film's_making": "The film is modelled by 8 cubic, periodic and stoichiometric cells of 154 atoms, with no surface and no hydrogen of their own. A learned potential cooled each from a melt, at 10 K/ps from 1,900 to 700 K, at no pressure. r²SCAN relaxed the cells to zero pressure, though a cube keeps a shear stress of about 1 GPa, and aged them: it put a vacancy (neutral, and +2) or a proton at each O, or a hydride beside each metal atom, relaxed, undid that and relaxed again, and kept any form that was over 0.04 eV lower with no O–O or metal–metal bond. A wider search can still find lower ones. A sputtered or ALD film isn't made so, and its structure may differ.", "known_errors": "Against PySCF's r²SCAN with all electrons in 11 small molecules, the gradients at In, Ga and Zn were on average 10 to 12% too small with the usual potentials, and 2 to 4% with semicore ones, which free the next s and p shells. With either they were about 4% too small at O, and 3% too large at H. In four cells of amorphous InGaZnO₄, semicore potentials raised In's by 10%, Ga's by 9% and Zn's by 4%. No value here is corrected for that. In five defects' cells with the usual potentials, a cutoff of 600 eV or four k-points moved an element's in r²SCAN by under 1% on average. No larger cell was tried, and no second code has repeated a film.", "lab_check": "Against seven measured couplings of Zn, Ga and O in crystalline oxides and hydroxides, r²SCAN's median miss was 20%, which misses our bar of 15%, LAK's 20% and HSE06's 18%. r²SCAN's were 20 to 26% too small at three Ga, 43% at the one Zn, and up to 17% too large at three O. With semicore potentials, which we tried afterwards, its median miss was 18%. We found none at In or H, or in a film.", "series": "Quadrupole couplings: added H atoms in amorphous In–Ga–Zn oxide (In:Ga:Zn = 1:3:6)", "cell": {"name": "cell 7, site 91", "atoms_with_no_defect": "In7 Ga21 Zn42 O84", "side_Å": 12.59, "film's_density_g/cm³": 5.44}, "charge": "−1", "hydrogen_is": "H on metal", "atoms_within_4_Å_of_the_defect_or_described_below,_by_their_numbers_in_this_cell,_xyz_in_Å": "H 154: 0.00 0.00 0.00; Zn 45: 0.76 -1.47 -0.26; Zn 48: 0.12 0.79 -1.53; O 123: 0.53 -1.46 -2.16; O 91: -0.49 2.59 -0.61; O 131: 0.08 -0.61 2.88; O 117: 2.76 -0.98 -0.45; O 149: 2.02 1.80 1.25; Zn 69: 2.85 1.07 -0.31; Zn 35: -1.35 -1.52 -2.31; O 99: 0.43 -2.95 0.92; O 146: 1.90 1.57 -1.92; O 112: -1.13 0.48 -3.01; Zn 67: 0.65 3.07 0.89; In 6: 1.87 0.52 2.82; O 109: -2.85 -1.54 -1.13; Ga 17: 0.82 -2.29 2.60; Zn 41: -2.44 2.77 -0.43; O 110: -3.02 1.92 1.25; O 113: 2.60 -1.55 2.52", "about_this_form": ["This form came from a search for H on metal, which usually isn't the lowest at this charge: in r²SCAN a hydroxyl beside a metal–metal bond is often lower."], "nuclei": [{"nucleus": "²H of atom 154", "is": "an H on metal", "neighbours_(and_how_many_O_each_metal_has)": "Zn at 1.68 Å (3 O), Zn at 1.72 Å (4 O); nearest O at 2.66 and 2.70 Å", "C_Q_MHz": {"r²SCAN": 0.039, "LAK": 0.041, "HSE06": 0.041}, "η": {"r²SCAN": 0.99, "LAK": 0.98, "HSE06": 0.99}}, {"nucleus": "¹⁷O of atom 123", "is": "the most changed O within 4 Å", "neighbours_(and_how_many_O_each_metal_has)": "Zn at 1.88 Å (4 O), Zn at 1.89 Å (4 O), Zn at 1.92 Å (3 O), Zn at 2.37 Å (4 O)", "from_the_defect_Å": 2.66, "in_the_perfect_film": "Zn at 1.89 Å (4 O), Zn at 1.90 Å (4 O), Zn at 2.05 Å (4 O), Zn at 2.05 Å (4 O)", "moved_from_there_Å": 0.38, "in_the_perfect_film_in_r²SCAN": {"C_Q_MHz": -1.95, "η": 0.69}, "C_Q_MHz": {"r²SCAN": 2.26, "LAK": 2.14, "HSE06": 2.37}, "η": {"r²SCAN": 0.33, "LAK": 0.37, "HSE06": 0.34}}, {"nucleus": "⁶⁷Zn of atom 45", "is": "the nearest metal to an H on metal", "neighbours": "O at 1.92, 1.92 and 2.07 Å; H at 1.68 Å; nearest metal Zn at 2.67 Å", "from_the_defect_Å": 1.68, "in_the_perfect_film": "O at 1.87, 1.90, 2.06 and 2.14 Å; nearest metal Zn at 2.80 Å", "moved_from_there_Å": 0.95, "in_the_perfect_film_in_r²SCAN": {"C_Q_MHz": -30.1, "η": 0.87}, "C_Q_MHz": {"r²SCAN": -19.2, "LAK": -19.3, "HSE06": -19.9}, "η": {"r²SCAN": 0.95, "LAK": 0.96, "HSE06": 0.96}}], "other_atoms_within_4_Å": {"columns": "the atom (and its neighbours), its distance from the defect in Å, C_Q in MHz in the perfect film in r²SCAN, the same here in r²SCAN, LAK and HSE06, and η here in r²SCAN", "rows": ["Zn 48 (4 O and 1 H, was 4 O) 1.72 28.0 12.3 12.7 12.9 0.70", "O 91 (Zn4) 2.70 1.49 2.33 2.26 2.40 0.37", "O 131 (InGaZn) 2.94 3.36 3.57 3.28 3.74 0.35", "O 117 (GaZn3) 2.96 -2.33 -2.13 -2.08 -2.21 0.93", "O 149 (InZn2) 2.98 4.46 4.31 3.98 4.51 0.45", "Zn 69 (4 O) 3.05 18.4 19.6 19.9 20.1 0.42", "Zn 35 (4 O) 3.08 -26.5 -28.5 -28.7 -29.9 0.83", "O 99 (GaZn2) 3.12 5.44 4.97 4.64 5.12 0.31", "O 146 (GaZn2) 3.12 4.00 3.76 3.56 3.89 0.60", "O 112 (GaZn3) 3.25 2.37 3.30 3.06 3.42 0.36", "Zn 67 (4 O) 3.26 15.4 16.7 17.0 17.3 0.43", "In 6 (5 O) 3.42 167 -183 -180 -194 0.91", "O 109 (GaZn2) 3.43 4.94 5.07 4.80 5.17 0.39", "Ga 17 (4 O) 3.56 19.4 18.0 18.1 18.8 0.66", "Zn 41 (4 O) 3.71 9.4 11.4 11.5 11.7 0.62", "O 110 (InGaZn) 3.79 5.49 5.47 4.94 5.73 0.26", "O 113 (InGaZn2) 3.94 2.54 2.29 2.12 2.44 0.87"]}, "run_times": ["r²SCAN ground state, with core levels and field gradients, in VASP, 2 runs (154 to 155 atoms): 489 to 504 s each on 16 vCPUs (AMD EPYC).", "LAK ground state, with core levels and field gradients, in VASP (155 atoms): 538 s on 16 vCPUs (Intel Xeon).", "HSE06 ground state, with core levels and field gradients, in VASP (155 atoms): 3,184 s on 16 vCPUs (AMD EPYC)."]}